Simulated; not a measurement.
{"formula": "RbFe2Br6", "space_group": "C2", "property": "orbital make-up of the electronic states", "method": {"name": "r²SCAN+U+rVV10 (U = 2.5 eV on Fe), with Löwdin's projections of the states", "program": "our DFT code", "known_error": "In our tests on eleven compounds of Cr to Ni, VASP's U, which acts on other orbitals than our DFT code's, gave the d states 1 to 9 points more of the valence edge, in one made the lowest empty state another band's, and moved the d states' centre up by up to 0.4 eV and the anion's p down by up to 0.6 in the five where those were compared, while another choice of orbitals often changes a share by 10 to 60% of itself."}, "notes": ["Our DFT code projects the states on free atoms' orbitals, made orthogonal by Löwdin's method, and our own script averages over energy, so counts and shares are approximate.", "A shell's centre is the mean energy of the middle 80% of its filled states, over all its element's atoms, and its marks are the means around their 10% and 90% points. Its count includes its share of the bonds, so a formally empty shell has one too.", "Energies are from the valence-band top, and states are counted down to −12 eV, or −17 for Rb 4p and Br 4p. A shell may have gaps between its marks, so its centre is a mean and needn't be a level. Weight in a distant band can pull a mark far out, and the centre too.", "The U lowers the filled states of the shell that it acts on and raises the empty ones, so these figures depend on its size.", "The shares of the highest filled and the lowest empty state are means over any states that are degenerate with them. Those within 0.3 eV can differ, since a flatter band nearby can outweigh that state.", "The rest of the states lies in shells that aren't named, such as most elements' outer s, or in no orbital, as between the atoms. Most metals' empty p shells aren't projected on, so their neighbours' counts and shares take in part of that weight.", "These states are calculated without spin–orbit coupling, which would split Br 4p and Rb 4p.", "The remaining notes are on the crystal's structure and ground state.", "In our tests on five chlorides and bromides, the gap in r²SCAN with a U was up to 1.5 eV too narrow.", "r²SCAN+U+rVV10 can choose the wrong magnetic order, or give one to a crystal that really has none.", "With a U, an order of the d orbitals can distort a crystal far more than it really does."], "caution": "The crystal's structure or ground state is in some doubt; see the notes after the results.", "structure": {"cell": {"a": 13.535, "b": 15.071, "c": 6.418, "beta": 98.19}, "sites": [["Rb", "2a", 0, 0, 0], ["Rb", "2b", 0, 0.2463, 0.5], ["Fe", "4c", 0.1904, 0.6998, 0.9676], ["Fe", "4c", 0.1925, 0.541, 0.4522], ["Br", "4c", 0.1013, 0.4221, 0.2836], ["Br", "4c", 0.1196, 0.8243, 0.7955], ["Br", "4c", 0.1289, 0.0418, 0.4993], ["Br", "4c", 0.1298, 0.5644, 0.8061], ["Br", "4c", 0.1344, 0.2041, 0.0058], ["Br", "4c", 0.1399, 0.6953, 0.3088]], "relaxed_in": "r²SCAN+U+rVV10 (U = 2.5 eV on Fe)", "starting_structure": "a calculated one from the Alexandria database"}, "values": {"filled_shells": {"Rb 4p": {"electrons_per_atom": 6.0, "centre_eV": -9.84, "lower_mark_eV": -9.9, "upper_mark_eV": -9.7}, "Fe 3d": {"electrons_per_atom": 6.1, "centre_eV": -4.73, "lower_mark_eV": -6.8, "upper_mark_eV": -1.0}, "Br 4p": {"electrons_per_atom": 5.5, "centre_eV": -2.02, "lower_mark_eV": -3.9, "upper_mark_eV": -0.8}}, "shares_within_0.3_eV_of_the_valence_band_top_percent": {"Fe 3d": 68, "Br 4p": 30, "the rest": 2}, "shares_within_0.3_eV_of_the_conduction_band_bottom_percent": {"Fe 3d": 77, "Br 4p": 20, "the rest": 3}, "shares_of_the_highest_filled_state_percent": {"Fe 3d": 67, "Br 4p": 32, "the rest": 1}, "shares_of_the_lowest_empty_state_percent": {"Fe 3d": 78, "Br 4p": 18, "the rest": 4}}, "ground_state": {"method": "r²SCAN+U+rVV10", "program": "our DFT code", "energy_above_hull_meV_per_atom": 92, "magnetic_order": "antiferromagnetic"}, "notes_on_the_results": {"notes": ["The highest energy at which Rb 4p holds most of the states is −9.70 eV, and the next band begins 2.75 eV above that.", "The remaining notes are on the crystal's structure and ground state.", "The crystal's relaxation began in space group C2/c with 18 atoms in the primitive cell, and didn't keep that symmetry.", "The electrons with a U may settle in several states, and this is the lowest that a search found in this cell."]}, "run_times": {"this_property": ["Our DFT code, r²SCAN+U+rVV10 single point with density of states (36 atoms, 36 k-points, 180-point k-mesh for the density of states, spin-polarised): 25 min on 16 vCPUs (Intel Xeon)."]}}